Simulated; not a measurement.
{"formula": "TlFeVSe3", "space_group": "P2_1/m", "property": "Bader charges", "method": {"name": "r²SCAN, with Bader's analysis of the density", "program": "our DFT code", "known_error": "In our tests on over 100 crystals, our DFT code's and VASP's mean charges of an element differed by 0.01 e in the median, and by about 0.3 e at most, in perchlorates, where our DFT code's match a calculation with all the electrons."}, "notes": ["A Bader charge is not an oxidation state: in a salt it's usually smaller, and in an alloy it also counts how the atoms share the space.", "Our own script averages the atoms' charges, and gives any maximum of the density on a bond between two like atoms of a non-metal or metalloid to those atoms.", "The values leave out spin–orbit coupling.", "The remaining notes are on the crystal's structure and ground state.", "r²SCAN's large moments can open a gap in a chalcogenide or pnictide of Fe, Co or Ni that is really a metal, as FeSe is, though a real gap may also be over twice as wide.", "r²SCAN can choose the wrong magnetic order, or give one to a crystal that really has none."], "caution": "The crystal's structure or ground state is in some doubt; see the notes after the results.", "values": {"mean_charges_e": {"Tl": 0.59, "Fe": 0.79, "V": 1.32, "Se": -0.9}, "mean_basin_volumes_Å3": {"Tl": 31.5, "Fe": 12.6, "V": 10.8, "Se": 28.7}}, "structure": {"cell": {"a": 8.247, "b": 3.789, "c": 9.855, "beta": 113.6}, "sites": [["Tl", "2e", 0.0184, 0.25, 0.2431], ["Fe", "2e", 0.4627, 0.25, 0.8741], ["V", "2e", 0.5399, 0.25, 0.3378], ["Se", "2e", 0.2365, 0.25, 0.6377], ["Se", "2e", 0.3299, 0.25, 0.0568], ["Se", "2e", 0.657, 0.25, 0.6254]], "relaxed_in": "r²SCAN", "starting_structure": "a calculated one from the Alexandria database"}, "ground_state": {"method": "r²SCAN", "program": "our DFT code", "energy_above_hull_meV_per_atom": 0, "magnetic_order": "antiferromagnetic"}, "notes_on_the_results": {"notes": ["The remaining notes are on the crystal's structure and ground state.", "The ground state's band edges weren't searched for again with spin–orbit coupling, so its gap with that may be too wide."]}, "run_times": {"this_property": ["Our DFT code, r²SCAN single point with Bader charges (24 atoms, 72 k-points, spin-polarised): 2.7 min on 16 vCPUs (Intel Xeon)."]}}